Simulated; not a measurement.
{"series": "The residual resistivity of Ni2Si (δ phase) with vacancies on sites of Si", "what_changes": "their number", "about": "These values are gathered from the members' own records, and the series may have further members that aren't given here. A pair of members is compared in the methods that have both. The methods disagree on it if two put it in opposite orders, each by more than any stated margin, and it's otherwise too close to tell if one is within that margin. Signs are counted likewise. A percentage is null where the mean size is within the margin. Agreement between methods doesn't show that they're right.", "quantities": [{"quantity": "the residual resistivity, in µΩ·cm", "methods_and_checks": ["The Kubo–Greenwood formula on plane-wave DFT in VASP, with our own extrapolation from an added scattering rate η to none, in three random supercells of about 200 sites, with their atoms at rest after relaxations by a learned potential and then PBEsol. The cells' scatter leaves a value unsure by several per cent or more, in all the methods alike, so close members' order is unsure. We didn't calculate whether a crystal would hold so much disorder. We compared about 680 of our results with about 3 defects for each 100 sites, in PBEsol, with the dilute limit by another method and program, which they needn't match exactly. In hosts with ample carriers, about 530 defects with no spin gave a median of 0.99 times that limit, with four fifths between 0.78 and 1.22 times, and all between 0.3 and 2.5. Another 70 weak scatterers, whose limit is under 5 µΩ·cm, gave 0.8 to 2.3 times, and 34 that were run with spin 0.2 to 1.9. In semimetals and other hosts with few carriers, 46 gave 0.1 to 3.3 times. That leaves out the cases that we call unresolved and ten whose guests lay in another place, and no larger amount was compared. The functionals share these errors, so their spread is no bound on them. This method narrowly passed its lab check on crystals. r²SCAN (or PBEsol, for three with moments) was off by a factor of 1.32 on average, where our limit for passing is 1.35, against the measured residual resistivities of 21 crystals with 2 to 26% of vacancies or solutes. It gave 0.6 to 1.3 times the measured value, but 3.5 times for one nitride whose perfect crystal is unstable. It put in the right order all ten pairs that differ only in amount, and whose measured values differ by over 20%. None had interstitials or exchanged atoms, and none was of NiAl, TiN, Ru, Mo, Rh or Ir."], "members": [{"member": "3.1 for each 100 of all its sites, which is 9% of its Si sites", "note": "In r²SCAN, PBEsol and LDA a higher range of η moves the value by over 20%.", "r²SCAN": 61.4, "PBEsol": 61.1, "LDA": 60.5}, {"member": "6.2 for each 100 of all its sites, which is 19% of its Si sites", "r²SCAN": 101.0, "PBEsol": 98.5, "LDA": 96.3}, {"member": "12.0 for each 100 of all its sites, which is 36% of its Si sites", "note": "Its moments began parallel, and its electrons' spins never flip. Unaligned moments or spin–orbit coupling could raise the value. r²SCAN tends to overestimate metals' moments. In the relaxation up to 14% of a cell's atoms on sites moved by over 0.6 Å, so the lattice has partly rebuilt itself, and the name says only how it began. A relaxation stopped early, with forces of up to 0.20 eV/Å and pressures of up to 0.4 GPa.", "PBEsol": 103.0, "r²SCAN": 106.0, "LDA": 101.0}], "agreement": {"margin": 2.0, "all methods": {"on_each_member's_sign": {"agree": 3, "disagree": 0}, "on_each_pair's_order": {"agree": 3, "disagree": 0}}, "PBEsol against r²SCAN": {"on_each_member's_sign": {"agree": 3, "disagree": 0}, "on_each_pair's_order": {"agree": 3, "disagree": 0}, "mean_difference": -1.93, "mean_absolute_difference_as_percent_of_the_mean_size": 2.2, "mean_absolute_difference_in_changes_between_members_as_percent_of_their_mean_size": 6.1}, "LDA against r²SCAN": {"on_each_member's_sign": {"agree": 3, "disagree": 0}, "on_each_pair's_order": {"agree": 3, "disagree": 0}, "mean_difference": -3.53, "mean_absolute_difference_as_percent_of_the_mean_size": 3.9, "mean_absolute_difference_in_changes_between_members_as_percent_of_their_mean_size": 9.2}}}]}